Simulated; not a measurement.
{"formula": "Sr2CuGeSi2", "space_group": "Fmmm", "property": "orbital make-up of the electronic states", "method": {"name": "r²SCAN, with Löwdin's projections of the states", "program": "our DFT code", "known_error": "In our tests on 61 crystals, our DFT code and VASP agreed within 0.05 eV on a centre and 1 point on a share nine times in ten, but another choice of orbitals often changes a share by 10 to 60% of itself, and typically moves a centre by 0.1 eV, or by 0.3 for an early metal's d and 0.7 for a metal's p."}, "notes": ["Our DFT code projects the states on free atoms' orbitals, made orthogonal by Löwdin's method, and our own script averages over energy, so counts and shares are approximate.", "A shell's centre is the mean energy of the middle 80% of its filled states, over all its element's atoms, and its marks are the means around their 10% and 90% points. Its count includes its share of the bonds, so a formally empty shell has one too.", "Energies are from the Fermi level, and states are counted down to −12 eV, or −17 for Ge 4s, Ge 4p and Si 3p. A shell may have gaps between its marks, so its centre is a mean and needn't be a level. Weight in a distant band can pull a mark far out, and the centre too.", "Densities of states are of both spins, and are converged to about 5%, except beside narrow peaks and in dips. Those at the Fermi level are averaged over about 0.1 eV, so beside a steep edge they take in its tail.", "The rest of the states lies in shells that aren't named, such as most elements' outer s, or in no orbital, as between the atoms. Most metals' empty p shells aren't projected on, so their neighbours' counts and shares take in part of that weight.", "The empty d shell of Sr is projected on for the shares, and not for the counts.", "The d shell of Sr is wide enough to take in part of the neighbours' states, so its weight at the Fermi level can be too high."], "structure": {"cell": {"a": 8.272, "b": 9.325, "c": 14.317}, "sites": [["Sr", "8f", 0.25, 0.25, 0.25], ["Sr", "8h", 0, 0.2438, 0], ["Cu", "8i", 0, 0, 0.3374], ["Ge", "8i", 0, 0, 0.1685], ["Si", "16n", 0.2436, 0, 0.4174]], "relaxed_in": "r²SCAN", "starting_structure": "a calculated one from the Open Quantum Materials Database"}, "values": {"filled_shells": {"Cu 3d": {"electrons_per_atom": 9.8, "centre_eV": -3.33, "lower_mark_eV": -4.0, "upper_mark_eV": -2.4}, "Ge 4s": {"electrons_per_atom": 1.5, "centre_eV": -8.79, "lower_mark_eV": -10.5, "upper_mark_eV": -3.9}, "Ge 4p": {"electrons_per_atom": 3.5, "centre_eV": -2.64, "lower_mark_eV": -6.3, "upper_mark_eV": -0.7}, "Si 3p": {"electrons_per_atom": 3.4, "centre_eV": -2.75, "lower_mark_eV": -6.6, "upper_mark_eV": -0.7}}, "states_at_the_fermi_level_per_eV_per_atom": 0.12, "mean_states_per_eV_per_atom_in_ranges_from_the_fermi_level": {"−1.5 to 0 eV": 0.39, "−0.3 to 0 eV": 0.19, "0 to 0.3 eV": 0.14, "0 to 1.5 eV": 0.29}, "shares_at_the_fermi_level_percent": {"Sr 4d": 39, "Si 3p": 35, "Ge 4p": 13, "Cu 3d": 4, "the rest": 9}, "states_at_the_fermi_level_per_eV_per_atom_of_its_element": {"Sr 4d": 0.14, "Cu 3d": 0.031, "Ge 4s": 0.002, "Ge 4p": 0.098, "Si 3p": 0.13}}, "ground_state": {"method": "r²SCAN", "program": "our DFT code", "energy_above_hull_meV_per_atom": 0, "magnetic_order": "none"}, "notes_on_the_results": {"notes": ["Within 1.5 eV of the Fermi level the density of states, per eV and atom and averaged over about 0.1 eV, is highest (0.65) at −0.95 eV. It stays above half of that from −1.18 to −0.28 eV. Within 1.5 eV of the Fermi level it is lowest (0.12) at +0.05 eV."]}, "run_times": {"this_property": ["Our DFT code, r²SCAN single point with density of states, 2 runs (12 atoms, 6×6×6 k-mesh, 12×12×12 k-mesh for the density of states): 39 to 40 s each on 16 vCPUs (AMD EPYC).", "Of these, the runs added for the analysis of the shells (methods run: r²SCAN) used 11 vCPU-minutes.", "Of these, the runs added for the analysis of the Fermi level (methods run: r²SCAN) used 10 vCPU-minutes.", "A calculation may also rest on runs that weren't added for it."]}}